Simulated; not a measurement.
{"formula": "C16H28Cl6MnN4", "space_group": "P-1", "property": "magnetocrystalline anisotropy and orbital moments", "method": {"name": "r²SCAN with spin–orbit coupling, in the projected form, by second variation", "program": "dft", "known_error": "On insulators with first-row d³ or high-spin d⁵ ions in our tests, it missed the measured anisotropy by up to 0.35 meV per magnetic atom. On eight of those in the DFT code, second variation missed by up to 0.13 meV, which was half of that crystal's measured value, and gave the wrong sign for one with a tiny anisotropy. r²SCAN has no unique form for spins that can tilt. On 60 random magnets with small cells, in the DFT code but with older PAW data and coarser k-meshes, the spin–orbit part in its multicollinear form, which we trust less, differed from the projected form's by a median of 21%, and had the other sign for 6. In the projected form, second variation came within 10% of self-consistent runs for 56 of the 58 of those that had both."}, "notes": ["These values belong to the calculated collinear order, which may well not be the real one, and another order would have others.", "The anisotropy is for 0 K, and includes the dipolar energy. We haven't tested the orbital moments against measurements.", "The remaining notes are on the crystal's structure and ground state.", "Without a U, the gap in r²SCAN+rVV10 of a compound with moments on an open d shell can be several times too narrow.", "r²SCAN+rVV10 can choose the wrong magnetic order, or give one to a crystal that really has none."], "caution": "Some of these results are doubtful; see the notes after them.", "values": {"anisotropy_constant_MJ_per_m3": 0.0043, "anisotropy_energy_meV_per_magnetic_atom": 0.015, "easy_axis": "[1 0.73 0.25]", "hard_axis": "[−0.02 0 1]", "direction_is_clear_of_the_known_error": false, "spin_magnetisation_T": 0.1, "orbital_moments_μB": {"spins along [1 0.73 0.25]": {"Mn": 0.005}, "spins along [−0.62 1 0.08]": {"Mn": 0.004}}}, "structure": {"cell": {"a": 7.429, "b": 8.263, "c": 10.434, "alpha": 101.92, "beta": 99.7, "gamma": 112.48}, "sites": [["N", "2i", 0.1769, 0.4127, 0.8314], ["N", "2i", 0.4203, 0.9712, 0.8162], ["H", "2i", 0.0891, 0.4134, 0.2546], ["H", "2i", 0.1071, 0.2799, 0.8357], ["H", "2i", 0.0922, 0.8795, 0.5305], ["H", "2i", 0.1196, 0.4929, 0.8841], ["H", "2i", 0.206, 0.321, 0.637], ["H", "2i", 0.2479, 0.5532, 0.6885], ["H", "2i", 0.2671, 0.9283, 0.805], ["H", "2i", 0.3286, 0.4688, 0.8815], ["H", "2i", 0.3612, 0.9364, 0.287], ["H", "2i", 0.3792, 0.2202, 0.4192], ["H", "2i", 0.4393, 0.5029, 0.3759], ["H", "2i", 0.433, 0.1219, 0.6782], ["H", "2i", 0.4672, 0.8759, 0.8417], ["H", "2i", 0.4944, 0.0879, 0.8981], ["Mn", "1a", 0, 0, 0], ["C", "2i", 0.0663, 0.6408, 0.3851], ["C", "2i", 0.1504, 0.4146, 0.6869], ["C", "2i", 0.1654, 0.5349, 0.3423], ["C", "2i", 0.1685, 0.7964, 0.4974], ["C", "2i", 0.3642, 0.5855, 0.4119], ["C", "2i", 0.3673, 0.8459, 0.5692], ["C", "2i", 0.4652, 0.7395, 0.5256], ["C", "2i", 0.4749, 0.0125, 0.6915], ["Cl", "2i", 0.0111, 0.0218, 0.244], ["Cl", "2i", 0.1419, 0.7644, 0.9953], ["Cl", "2i", 0.3696, 0.2659, 0.0726]], "relaxed_in": "r²SCAN+rVV10", "starting_structure": "a measured one from the Crystallography Open Database"}, "ground_state": {"method": "r²SCAN+rVV10", "program": "dft", "energy_above_hull_meV_per_atom": 107, "magnetic_order": "ferromagnetic", "kind_of_order_is_decided_in_this_method": false}, "notes_on_the_results": {"notes": ["Spin–orbit coupling is added to the collinear state by second variation. In r²SCAN the spin moments within atomic spheres are Mn 4.44 μB. Without spin–orbit coupling, and on a rough k-mesh, the gap is about 3.0 eV.", "The easiest direction comes out as [1 0.73 0.25]. Spins along [−0.62 1 0.08] cost 0.0148 meV per magnetic atom more, and along [−0.02 0 1], the hardest, 0.0298. The barrier between the first two is K = 0.0043 MJ/m³. K is less than semilocal functionals usually miss by in an insulator, so which direction is easier isn't settled.", "In meV per magnetic atom, the energy along [−0.62 1 0.08] less that along [1 0.73 0.25] is made of +0.0167 from spin–orbit coupling in second variation and −0.0019 from the dipolar fields between the atoms (without a sample's shape). Half the change in each element's spin–orbit energy is N +0.0000, H +0.0000, Mn +0.0060, C +0.0000, Cl +0.0104. That splits what two elements cause together equally between them, and would add up to the first part if second order were exact.", "Orbital moments are means over a site's atoms, projected on orthogonalised (Löwdin) atomic orbitals, in second variation, and positive where parallel to the atom's spin.", "The anisotropy field 2|K|/M would be 0.102 T and the hardness 0.70, but no field, magnetic hardness or energy product is given as a value, since K's sign isn't settled.", "The dipolar part is summed over the spin density of the run without spin–orbit coupling. It leaves out each atom's field on itself, taking an atom to be all the points that lie nearest to it. With touching spheres as the atoms, it would be −0.0001 meV per magnetic atom, in place of −0.0019.", "In its projected form, r²SCAN sees the spin density only along the direction that is being tested, so a tilt of the spins away from that direction has no exchange field.", "The finest k-mesh has 144 points, with a smearing of 0.05 eV. The directions are compared by their free energies at that smearing. The PAW data and the cutoff, of 561 eV, are the defaults of the DFT code.", "The remaining notes are on the crystal's structure and ground state.", "The magnetic order is undecided, since the lowest states are too close to rank with confidence. The spins lie 7.4 Å or more apart and hardly couple, so they would be paramagnetic at all but the lowest temperatures."]}, "run_times": {"this_property": ["r²SCAN single point (55 atoms, 18 k-points, spin-polarised): 16 s on 8 vCPUs (Intel Xeon).", "NumPy and SciPy, dipolar sum over the spin density: 44 s on 8 vCPUs (Intel Xeon).", "r²SCAN single point with force-theorem magnetic anisotropy, continued from the converged state, 2 runs (55 atoms, 18 k-points, spin-polarised): 70 s and 3.5 min (144-point k-mesh for the non-self-consistent bands) on 8 vCPUs (Intel Xeon).", "Together these used 46 vCPU-minutes."]}}